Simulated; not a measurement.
{"formula": "Zr6P2N", "space_group": "C2/m", "property": "orbital make-up of the electronic states", "method": {"name": "r²SCAN, with Löwdin's projections of the states", "program": "our DFT code", "known_error": "In our tests on 61 crystals, our DFT code and VASP agreed within 0.05 eV on a centre and 1 point on a share nine times in ten, but another choice of orbitals often changes a share by 10 to 60% of itself, and typically moves a centre by 0.1 eV, or by 0.3 for an early metal's d and 0.7 for a metal's p."}, "notes": ["Our DFT code projects the states on free atoms' orbitals, made orthogonal by Löwdin's method, and our own script averages over energy, so counts and shares are approximate.", "A shell's centre is the mean energy of the middle 80% of its filled states, over all its element's atoms, and its marks are the means around their 10% and 90% points. Its count includes its share of the bonds, so a formally empty shell has one too.", "What a shell has below the lowest energy that is counted, as in the 2s bands of N, O and F, is left out, so its count can be short.", "Energies are from the Fermi level, and states are counted down to −12 eV. A shell may have gaps between its marks, so its centre is a mean and needn't be a level. Weight in a distant band can pull a mark far out, and the centre too.", "Densities of states are of both spins, and are converged to about 5%, except beside narrow peaks and in dips. Those at the Fermi level are averaged over about 0.1 eV, so beside a steep edge they take in its tail.", "The rest of the states lies in shells that aren't named, such as most elements' outer s, or in no orbital, as between the atoms. Most metals' empty p shells aren't projected on, so their neighbours' counts and shares take in part of that weight."], "structure": {"cell": {"a": 10.879, "b": 3.502, "c": 8.448, "beta": 91.18}, "sites": [["Zr", "4i", 0.0618, 0, 0.7497], ["Zr", "4i", 0.359, 0, 0.5563], ["Zr", "4i", 0.3655, 0, 0.9504], ["P", "4i", 0.2488, 0, 0.2509], ["N", "2a", 0, 0, 0]], "relaxed_in": "r²SCAN", "starting_structure": "a calculated one from the Alexandria database"}, "values": {"filled_shells": {"Zr 4d": {"electrons_per_atom": 3.0, "centre_eV": -2.04, "lower_mark_eV": -5.6, "upper_mark_eV": -0.4}, "P 3p": {"electrons_per_atom": 3.7, "centre_eV": -4.06, "lower_mark_eV": -5.4, "upper_mark_eV": -2.2}, "N 2p": {"electrons_per_atom": 4.1, "centre_eV": -4.86, "lower_mark_eV": -5.8, "upper_mark_eV": -3.3}}, "states_at_the_fermi_level_per_eV_per_atom": 0.54, "mean_states_per_eV_per_atom_in_ranges_from_the_fermi_level": {"−1.5 to 0 eV": 0.82, "−0.3 to 0 eV": 0.64, "0 to 0.3 eV": 0.52, "0 to 1.5 eV": 0.54}, "shares_at_the_fermi_level_percent": {"Zr 4d": 88, "P 3p": 2, "N 2p": 1, "the rest": 8}, "states_at_the_fermi_level_per_eV_per_atom_of_its_element": {"Zr 4d": 0.71, "P 3p": 0.058, "N 2p": 0.062}}, "ground_state": {"method": "r²SCAN", "program": "our DFT code", "energy_above_hull_meV_per_atom": 27, "magnetic_order": "none"}, "notes_on_the_results": {"notes": ["Within 1.5 eV of the Fermi level the density of states, per eV and atom and averaged over about 0.1 eV, is highest (1.10) at −1.15 eV. It stays above half of that from −2.03 to −0.03 eV, which reaches beyond those 1.5 eV. Within 1.5 eV of the Fermi level it is lowest (0.43) at +0.60 eV."]}, "run_times": {"this_property": ["Our DFT code, r²SCAN single point with density of states (9 atoms, 605 k-points, 3,200-point k-mesh for the density of states): 45 s on 16 vCPUs (AMD EPYC)."]}}